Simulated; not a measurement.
{"formula": "V4Ge2CN", "space_group": "P-3m1", "property": "electric field gradients and quadrupole couplings", "method": {"name": "r²SCAN", "program": "dft", "known_error": "In our tests on 74 crystals, none a known magnet or with a U, 83 quadrupole couplings lay typically 10% from the measured ones, but small ones can be far off, and in four salts with nearly degenerate d orbitals Fe's Mössbauer splittings were mostly 1.6 to 3 times too large."}, "notes": ["The gradients are for atoms at rest. Vzz is the tensor's principal value of largest size. A coupling is the size of eQVzz/h, for the isotope's tabulated quadrupole moment Q (Stone, IAEA, INDC(NDS)-0833, 2021). A site's number counts its element's sites in the structure's order.", "The gradients are those of the magnetic state, whose order, uneven filling of the orbitals or slight distortion can give a site a gradient or an asymmetry that the structure's symmetry forbids. Where it makes a site's atoms differ, the largest is given. An NQR line leaves out the hyperfine field of that order, which would split it."], "caution": "Some of these results are doubtful; see the notes after them.", "structure": {"cell": {"a": 2.999, "c": 12.129}, "sites": [["V", "2d", "1/3", "2/3", 0.0875], ["V", "2d", "1/3", "2/3", 0.4147], ["Ge", "2d", "1/3", "2/3", 0.7499], ["C", "1a", 0, 0, 0], ["N", "1b", 0, 0, 0.5]], "relaxed_in": "r²SCAN", "starting_structure": "a calculated one, made by putting other elements into a structure from the Materials Project or the Crystallography Open Database and relaxing it with the learned potential PET-OMat"}, "values": {"sites": {"V1": {"Vzz_1e21_V_per_m2": -0.28, "asymmetry": 0.0, "Vzz_axis": "along c", "isotope": "51V", "quadrupole_coupling_size_MHz": 0.356, "highest_NQR_line_MHz": 0.076}, "V2": {"Vzz_1e21_V_per_m2": -0.23, "asymmetry": 0.0, "Vzz_axis": "along c", "isotope": "51V", "quadrupole_coupling_size_MHz": 0.292, "highest_NQR_line_MHz": 0.063}, "Ge": {"Vzz_1e21_V_per_m2": -18.5, "asymmetry": 0.0, "isotope": "73Ge", "quadrupole_coupling_size_MHz": 87.7, "highest_NQR_line_MHz": 14.6}, "C": {"Vzz_1e21_V_per_m2": 0.13, "asymmetry": 0.0}, "N": {"Vzz_1e21_V_per_m2": 0.11, "asymmetry": 0.0, "isotope": "14N", "quadrupole_coupling_size_MHz": 0.055, "highest_NQR_line_MHz": 0.041}}}, "ground_state": {"method": "r²SCAN", "program": "dft", "energy_above_hull_meV_per_atom": 37, "magnetic_order": "antiferromagnetic"}, "notes_on_the_results": {"notes": ["By Löwdin's projections, V1's d orbitals hold 3.93 electrons, and dxy + dx²−y² − (dxz + dyz)/2 − dz² is −0.08, with z along the axis of Vzz; V2's d orbitals hold 3.90 electrons, and dxy + dx²−y² − (dxz + dyz)/2 − dz² is −0.10, with z along the axis of Vzz. These counts move charge from anions to cations, so they compare only between sites with like neighbours, and to about 0.03 electron. A positive imbalance makes Vzz more positive, but uneven p orbitals, which aren't counted, often outweigh it.", "At Ge, C and N, a coarser mesh of k-points may change the gradient by up to a quarter, or by 0.04 × 10²¹ V/m² where it is small.", "The remaining notes are on the crystal's structure and ground state.", "DFT often gives a metal weak moments that the real one lacks, so this one's may not be real."]}, "run_times": {"this_property": ["r²SCAN single point with electric field gradients, 2 runs (8 atoms, spin-polarised): 88 s (2,178 k-points) and 2.4 min (5,103 k-points) on 16 vCPUs (AMD EPYC).", "r²SCAN single point (8 atoms, 1,156 k-points, spin-polarised): 42 s on 16 vCPUs (AMD EPYC).", "Together these used 73 vCPU-minutes."]}}